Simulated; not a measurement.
{"material": "amorphous Ga₂₇Ge₅Te₄₇Se₂₁", "nominal_atomic_percent": {"Ga": 27.0, "Ge": 5.0, "Se": 21.0, "Te": 47.0}, "how_its_cells_were_made": "A learned potential (a NEP) cooled 6 melts of about 100 atoms (starting temperature 1200 K) at 0.7 K/ps, under 0.3 GPa, and another, PET-MAD, annealed them. VASP, in r²SCAN+rVV10 without spin, then relaxed each glass's atoms and volume at 0 K. The melts were cooled under a load, which was chosen to bring six trial glasses near their measured densities. So fast a quench leaves more disorder than a real glass has, and the composition may really crystallise or unmix.", "cells": 6, "density": {"method": "The volume that VASP's r²SCAN+rVV10 gave after the learned potential's quench.", "known_error": "It was about 4% under the measured density in 32 chalcogenide glasses and films.", "g_per_cm3": 5.16}, "thermal_conductivity": {"method": "Calculated by the harmonic theory of Allen and Feldman, in r²SCAN+rVV10 without spin, by our plane-wave PAW DFT code. That relaxed each cell's atoms again at its volume, to 0.003 eV/Å, and found its force constants by perturbation theory, at 420 eV and Γ. They were interpolated to 4×4×4 wavevectors, with the long-ranged forces of the Born charges. Those forces are left out in cells 1, 2, 3 and 4, where the filled and empty levels at that k-point, which may be a defect's, lie within 0.5 eV, and the levels there are smeared by 0.05 eV. A mode's diffusivity sums its couplings to the others by the heat flux, and we gave that sum's delta function a Gaussian's standard deviation of 0.34 to 0.36 meV, which is four spacings of the lower half of the modes. The modes have Bose–Einstein statistics, and the structure is frozen at every temperature. Anharmonicity, the long free paths of sound waves, any electrons' heat and a film's interfaces are left out.", "known_error": "It usually reads low, and it failed its check on changes. For about 35 chalcogenide glasses and films at room temperature, it gave a median of about 0.75 of the measured value, and 0.6 to 1.15 for eight in ten. Most bulk selenides read about 0.7, as did Ge₂Sb₂Te₅, the best-measured film, while one laboratory's films and two Te-rich glasses mostly read high. It followed the changes among bulk Ge–Ga–Se glasses, but among like tellurides it did worse than assuming none. Other temperatures are unchecked, and many such glasses soften or crystallise below 600 K.", "numerical_tests": "In tests on about ten chalcogenide cells, another k-point moved the value at 300 K by up to 4%, and the recommended 500 eV by about 1% at most. Leaving out the Born charges' forces lowered it by 2 to 6%. VASP's force constants, with our own sum, gave 7% more in one cell. Twice the atoms moved GeSe₂'s by −1 ± 3%.", "cautions": ["Some of these results are doubtful; see the notes after them."], "at_300_k_w_per_m_k": 0.14, "its_standard_error_over_the_cells": 0.003, "by_cell_at_300_k_w_per_m_k": {"1": 0.145, "2": 0.143, "3": 0.149, "4": 0.13, "5": 0.135, "6": 0.136}, "thermal_diffusivity_at_300_k_mm2_per_s": 0.112, "by_temperature_w_per_m_k": {"100 K": 0.129, "150 K": 0.135, "200 K": 0.138, "250 K": 0.139, "300 K": 0.14, "400 K": 0.14, "500 K": 0.141, "600 K": 0.141}, "notes_on_the_results": {"cautions": ["In cell 1, some interpolated modes away from Γ are imaginary, and are left out."]}}, "minimum_thermal_conductivity": {"method": "Cahill and Pohl's formula, for comparison, with the speeds of sound from Voigt's averages of VASP's r²SCAN+rVV10 elastic constants. For those a learned potential proposed how the ions follow a strain.", "known_error": "It reads high. For about 35 chalcogenides, the value at 300 K was a median 1.3 times the measured one, and 1.1 to 2.1 for eight in ten. Such cells' Young's moduli average about 14% under the measured ones, so the speeds are probably a little low.", "longitudinal_and_transverse_speeds_km_per_s": [2.44, 1.34], "at_300_k_w_per_m_k": 0.28, "at_high_temperature_w_per_m_k": 0.28}, "thermodynamics": {"method": "Our harmonic sums over the same r²SCAN+rVV10 modes of our DFT code, at constant volume.", "known_error": "They weren't checked against measurements. They leave out anharmonicity, expansion, the glass transition and the configurational entropy.", "heat_capacity_j_per_g_k": {"100 K": 0.188, "150 K": 0.218, "200 K": 0.231, "250 K": 0.238, "300 K": 0.242, "400 K": 0.246, "500 K": 0.248, "600 K": 0.249}, "vibrational_entropy_at_300_k_j_per_k_and_mole_of_atoms": 43.6, "zero_point_energy_mev_per_atom": 23.3}, "vibrations": {"method": "Our sums over the same harmonic r²SCAN+rVV10 modes and Allen–Feldman diffusivities of our DFT code, with the cells pooled. A participation ratio is 1 where all atoms share a mode's energy equally.", "known_error": "They weren't checked against measurements. In four cells of various glasses, VASP's wavenumbers agreed within about 5 cm⁻¹ (root mean square). So small a cell describes the lowest band poorly, and overstates a localised mode's participation ratio.", "columns": ["per cent of the modes", "their mean diffusivity in mm²/s", "per cent of the conductivity at 300 K", "their mean participation ratio at Γ", "per cent of the infrared intensity at Γ, by the Born charges of cells 5 and 6"], "by_wavenumber_per_cm": {"0 to 20": [2.0, 0.56, 10.4, 0.26, 0.1], "20 to 40": [8.7, 0.3, 24.3, 0.4, 2.8], "40 to 60": [12.9, 0.207, 24.8, 0.44, 4.1], "60 to 80": [14.0, 0.148, 19.0, 0.46, 5.4], "80 to 100": [10.3, 0.099, 9.3, 0.41, 4.5], "100 to 120": [5.7, 0.048, 2.5, 0.23, 3.2], "120 to 140": [5.7, 0.028, 1.5, 0.17, 4.3], "140 to 160": [7.1, 0.03, 1.9, 0.19, 6.6], "160 to 180": [6.7, 0.024, 1.4, 0.15, 8.2], "180 to 200": [5.9, 0.02, 1.0, 0.13, 9.5], "200 to 220": [6.6, 0.027, 1.5, 0.15, 17.2], "220 to 240": [5.6, 0.026, 1.2, 0.13, 17.0], "240 to 260": [4.9, 0.021, 0.9, 0.1, 8.8], "260 to 280": [2.8, 0.01, 0.2, 0.07, 6.1], "280 to 300": [1.1, 0.004, 0.0, 0.03, 2.2], "300 to 320": [0.1, 0.0, 0.0, 0.03, 0.0]}}, "run_times": ["r²SCAN+rVV10 relaxation, perturbation theory and Allen–Feldman sums in our DFT code, 4 runs (98 to 102 atoms): 2,434 to 6,043 s each on 16 vCPUs (AMD EPYC, Intel Xeon).", "r²SCAN+rVV10 relaxation, perturbation theory with a field and Allen–Feldman sums in our DFT code, 2 runs (98 to 102 atoms): 3,713 to 4,550 s each on 16 vCPUs (AMD EPYC)."]}